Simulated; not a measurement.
{"material": "A free film of wurtzite (P6₃mc) ZnO with (10-10) faces, 6 layers of cations thick, in a 2×1 cell, at its crystal's own lattice, with 2 × (HCl taken up) on each face of the cell", "series": ["A free film of wurtzite (P6₃mc) ZnO with (10-10) faces, 6 layers of cations thick, in a 2×1 cell, at its crystal's own lattice, with both faces ended alike. What changes is the ending.", "A free film of a compound in the phase wurtzite (P6₃mc) with (10-10) faces, 6 layers of cations thick, in a 2×1 cell, at its crystal's own lattice, with 2 × (HCl taken up) on each face of the cell. What changes is the compound."], "method": "Plane-wave PAW DFT in VASP 6.6.1, with static nuclei and a 600 eV cutoff, on a neutral periodic film of Zn24O24Cl4H4 with 14 Å of vacuum and a dipole correction. It was cut from the crystal's r²SCAN+rVV10 structure (indexed on a cell of 3.231, 3.231 and 5.200 Å at 90.0°, 90.0° and 120.0°), with a face of 6.461 × 5.200 Å at 90.0°. Energies are on a 3×2 k-mesh that is shifted off Γ. Levels are on a 3×4 one with Γ, which can miss a band's edge, and so are HSE06's energies, as differences from r²SCAN+rVV10's. One-shot HSE06 is HSE06's energy and levels on r²SCAN+rVV10's orbitals, without self-consistency. There is no vibrational energy, substrate or electrode. The learned potential PET-MAD, with an electrostatic term of ours, relaxed 660 arrangements of a face on 2 cuts of the crystal, with the inside held, and then 62 whole films. It also relaxed 1 start made from the forms that like films take at another thickness or strain, in a smaller cell or in a like compound. With steps from PET-MAD, r²SCAN+rVV10 relaxed 5 structures, and this is the lowest that keeps the phase. The others ended +0.03, +0.29, +0.39 and +0.49 eV from it. No larger cell was searched, and no other phase unless this film or a like one fell into it. Its cations were cut only as they can be in the face's smallest cell. Every atom was free, with no symmetry. The other functionals' values are single points on that structure and on its crystal's. By our own marks, a film keeps its phase if at most a twentieth of its middle layers' bonds break, as few are new, and as vectors they lie within 0.28 Å of the crystal's on average. A bond that moves by over 1.2 Å counts as broken.", "known_errors": ["We have no measured energy for this sort of ending.", "The crystals' ionisation energies in HSE06, one-shot or self-consistent, against 9 from photoemission on oxides and GaN: 7% off on average (our mark is 10%), and 3 are too large in size; the changes between them are 71% off (mark 50%), and 24 of 27 go the right way. This missed our marks.", "A search with twice the effort, from another seed, found a lower form, by over 0.02 J/m², in 3 of 34 films with an ending or moved ions that keep their phase. The largest gain was 0.09 J/m², or 8% of their mean surface energy.", "The records give the forms so found, but a film with no such start may have missed as much.", "With hydrogen on the faces, the levels depend on which of several nearly tied arrangements is lowest. In 33 of our first 94 watered films with several forms, those within 0.1 eV of each other differed by over 0.5 eV in the vacuum's step, and by up to 1.9 eV, or 30% of an ionisation energy.", "In PBEsol, Quantum ESPRESSO's energies for each area differ from VASP's by 1.1% on average, in 82 of our bare films.", "On average over the 27 of our bare ZnO films that had both, one-shot HSE06 differs from self-consistent HSE06 by 0.4% in the energy for each area, +0.32 eV (+5.0%) in the ionisation energy and +0.09 eV (+3.4%) in the gap."], "thickness_at_the_crystal's_density_nm": 1.68, "r²SCAN+rVV10_phase": "Of the 48 bonds that its middle has as cut, it has broken 0, and it has made 0 new. As vectors they lie 0.02 Å from the crystal's. The coordination there is 4.0. So it keeps its phase.", "energies": {"about": "The film's energy over that of its crystal and the gases, for the area of its two faces, so it's their mean. The cell takes up 4 HCl, as free molecules at 0 K.", "surface_energy_J_per_m2": {"r²SCAN+rVV10": -0.727, "r²SCAN": -0.752, "PBEsol": -0.764, "LDA": -0.913, "one-shot HSE06": -0.77}, "the_compound's_usual_phase": "wurtzite (P6₃mc)", "the_film's_energy_over_that_phase's_crystal_and_the_gases_meV_per_cation": {"r²SCAN+rVV10": -127.1, "r²SCAN": -131.3, "PBEsol": -133.5, "LDA": -159.6, "one-shot HSE06": -134.6}, "coverage": "5.95 × (HCl taken up) per nm²", "energy_of_the_change_from_the_bare_film_eV": {"for": "each (HCl taken up)", "r²SCAN+rVV10": -2.118, "r²SCAN": -1.96, "PBEsol": -1.849, "LDA": -2.146, "one-shot HSE06": -1.865, "methods_agree_on_the_sign": "yes"}}, "r²SCAN+rVV10_stress": {"about": "The film's stress beyond its crystal's, as the mean of its two faces. It's positive where a face would shrink, and x is along the cell's first axis.", "surface_stress_N_per_m": {"xx": -1.67, "yy": -0.99, "xy": -0.18}}, "r²SCAN+rVV10_polarisation": {"cations'_mean_shift_against_the_anions_along_x_y_and_the_normal_A": {"in_the_crystal": [0.0, 0.624, 0.0], "in_the_film's_middle": [0.001, 0.625, 0.001]}, "about_that_shift": "The film's is the crystal's, plus the mean change in each middle cation's offset from the centre of the 5 anions that are its nearest in the unstrained crystal.", "that_shift_in_the_middle_along_the_crystal's_as_percent_of_it": 100}, "levels_eV": {"the_top's_vacuum_over_the_bottom's": {"r²SCAN+rVV10": 0.24, "r²SCAN": 0.24, "PBEsol": 0.23, "LDA": 0.25}, "about_the_edges": "Against the vacuum beside each face. The film's own edges are its last filled and first empty levels, wherever in the film they lie. The crystal's edges are those of the bulk, placed by the mean potential at the middle layers' cations, so they leave out surface states and confinement.", "the_film's_own_edges": {"r²SCAN+rVV10": {"top": {"ionisation_energy": 7.22, "electron_affinity": 5.64}, "bottom": {"ionisation_energy": 6.98, "electron_affinity": 5.39}, "gap": 1.59}, "one-shot HSE06": {"top": {"ionisation_energy": 8.28, "electron_affinity": 5.35}, "bottom": {"ionisation_energy": 8.04, "electron_affinity": 5.11}, "gap": 2.93}}, "the_crystal's_edges": {"r²SCAN+rVV10": {"top": {"ionisation_energy": 7.19, "electron_affinity": 6.0}, "bottom": {"ionisation_energy": 6.94, "electron_affinity": 5.76}, "gap": 1.19}, "one-shot HSE06": {"top": {"ionisation_energy": 8.25, "electron_affinity": 5.67}, "bottom": {"ionisation_energy": 8.01, "electron_affinity": 5.43}, "gap": 2.58}}, "change_in_the_crystal's_ionisation_energy_from_the_bare_film_as_the_faces'_mean": {"r²SCAN+rVV10": 0.81, "one-shot HSE06": 0.81, "methods_agree_on_the_sign": "yes"}}, "r²SCAN+rVV10_structure": {"about": "Coordinations are Hoppe's effective ones, with their weighted bond lengths. An anion's charge is Bader's, with its hydrogens'. A face's anions are those down to 1.2 Å under its outer layer of cations.", "space_group_within_0.05_A": "P1", "its_cut_leaves_two_like_faces": true, "the_crystal": {"coordination": 4.0, "bond_A": 1.969, "bader_charge_e": 1.27, "anions": ["4 O on 4 cations at 1.97 Å, -1.27 e"]}, "layers_of_cations_from_the_top": {"coordination": [4.0, 4.0, 4.0, 4.0, 4.0, 4.0], "bond_A": [2.046, 1.97, 1.97, 1.97, 1.971, 2.04], "bader_charge_e": [1.26, 1.27, 1.27, 1.27, 1.27, 1.25]}, "each_face's_anions_and_any_foreign_ones_inside": {"top": ["2 Cl on 2 cations at 2.29 Å, -0.61 e", "2 O on 4 cations at 1.97 Å, -1.27 e", "2 OH on 2 cations at 1.91 Å, -0.63 e"], "bottom": ["2 Cl on 2 cations at 2.26 Å, -0.59 e", "2 O on 4 cations at 1.97 Å, -1.27 e", "2 OH on 2 cations at 1.92 Å, -0.64 e"]}, "cell_A": [[6.461, 0.0, 0.0], [0.0, 5.2, 0.0], [0.0, 0.0, 32.8]], "fractional_positions": {"Cl": "0.7350 0.8545 0.7866; 0.0038 0.3650 0.7451; 0.0033 0.3373 0.2136; 0.5033 0.3378 0.2134", "H": "0.2884 0.6617 0.7682; 0.6177 0.4445 0.7544; 0.6416 0.9402 0.2415; 0.1425 0.9405 0.2415", "O": "0.2585 0.8438 0.7670; 0.5009 0.3798 0.7390; 0.5010 0.8875 0.6848; 0.9957 0.8740 0.6832; 0.2557 0.3804 0.6536; 0.7454 0.3826 0.6529; 0.2494 0.8842 0.5985; 0.7487 0.8848 0.5979; 0.0005 0.3848 0.5688; 0.4993 0.3839 0.5680; 0.9992 0.8853 0.5127; 0.4987 0.8853 0.5125; 0.7502 0.3854 0.4832; 0.2489 0.3854 0.4831; 0.7485 0.8855 0.4273; 0.2483 0.8855 0.4272; 0.5001 0.3858 0.3977; 0.9998 0.3857 0.3976; 0.4968 0.8850 0.3422; 0.9967 0.8850 0.3422; 0.2519 0.3841 0.3117; 0.7517 0.3841 0.3117; 0.2443 0.8620 0.2592; 0.7438 0.8619 0.2591", "Zn": "0.9989 0.9171 0.7430; 0.4892 0.0115 0.7427; 0.5004 0.5090 0.6835; 0.9998 0.4975 0.6783; 0.2501 0.0001 0.6560; 0.7465 0.0036 0.6551; 0.2519 0.5044 0.5969; 0.7479 0.5053 0.5964; 0.9998 0.0047 0.5697; 0.4983 0.0044 0.5695; 0.9998 0.5054 0.5119; 0.4993 0.5056 0.5113; 0.7493 0.0054 0.4842; 0.2486 0.0055 0.4840; 0.7501 0.5057 0.4263; 0.2496 0.5057 0.4262; 0.4985 0.0056 0.3989; 0.9982 0.0056 0.3988; 0.5019 0.5062 0.3408; 0.0018 0.5062 0.3407; 0.2478 0.0052 0.3136; 0.7476 0.0052 0.3136; 0.2535 0.4955 0.2548; 0.7533 0.4955 0.2548"}}, "notes_on_the_results": {"doubts": ["It lies on another cut of the crystal than the one that breaks the fewest bonds, on which it ended higher or left its phase. Its cut leaves part of a rumpled layer on each face, so each of its layers here joins parts of two. Like films may lie on either cut, and a difference between them can be mainly due to that.", "The bare film that its change counts from lies on another cut of the crystal, so that change includes rearranging the film from one cut to the other."]}, "run_times": ["a crystal's r²SCAN+rVV10 relaxation in VASP, with steps from PET-MAD (4 atoms): 283 s on 8 vCPUs (AMD EPYC).", "a search of the faces with the learned potential PET-MAD, 7 runs (24 to 56 atoms): 106 to 276 s each on 16 vCPUs (AMD EPYC, Intel Xeon).", "a film's r²SCAN+rVV10 relaxation in VASP, with steps from PET-MAD, 2 runs (24 atoms): 346 to 435 s each on 16 vCPUs (Intel Xeon).", "a film's r²SCAN+rVV10 relaxation in VASP, with steps from PET-MAD, 5 runs (56 atoms): 783 to 2,229 s each on 32 vCPUs (AMD EPYC, Intel Xeon).", "relaxations with the learned potential PET-MAD, 4 runs (24 to 56 atoms): 12 to 31 s each on 8 vCPUs (AMD EPYC, Intel Xeon).", "a film's single points in VASP, in r²SCAN+rVV10, r²SCAN, PBEsol and the LDA, with Bader's charges by critic2 (56 atoms): 1,472 s on 32 vCPUs (AMD EPYC).", "a film's one-shot HSE06 single point in VASP, after one in r²SCAN+rVV10 (56 atoms): 1,913 s on 32 vCPUs (AMD EPYC).", "a crystal's single points in VASP, in r²SCAN+rVV10, r²SCAN, PBEsol and the LDA, with Bader's charges by critic2, 3 runs (4 to 8 atoms): 141 to 281 s each on 8 vCPUs (AMD EPYC, Intel Xeon).", "a crystal's one-shot HSE06 single point in VASP, after one in r²SCAN+rVV10 (8 atoms): 327 s on 16 vCPUs (AMD EPYC).", "a crystal's one-shot HSE06 single point in VASP, after one in r²SCAN+rVV10, 2 runs (4 atoms): 348 to 370 s each on 8 vCPUs (AMD EPYC).", "a film's single points in VASP, in r²SCAN+rVV10, r²SCAN, PBEsol and the LDA, with Bader's charges by critic2 (24 atoms): 473 s on 16 vCPUs (AMD EPYC).", "a film's r²SCAN+rVV10 single point in VASP, as a triplet (24 atoms): 485 s on 16 vCPUs (Intel Xeon).", "a film's one-shot HSE06 single point in VASP, after one in r²SCAN+rVV10 (24 atoms): 803 s on 16 vCPUs (AMD EPYC).", "a molecule's r²SCAN+rVV10 relaxation in VASP, and its single points in the other functionals (2 atoms): 239 s on 16 vCPUs (AMD EPYC)."]}